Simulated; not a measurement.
{"formula": "K5MnH8", "space_group": "Cmmm", "property": "relaxed structure and formation energy", "method": {"name": "r²SCAN", "program": "dft", "known_error": "On compounds other than oxides and halides in our tests, it missed measured formation enthalpies by 0.06 eV per atom and volumes by 1.6% on average. Its competing phases and elements may have used any of our builds. Put on one zero, their energies agreed within 0.13 meV per atom in nine of ten, but about one magnetic run in fifty ended in another state."}, "notes": ["A learned potential took the relaxation's first steps, and DFT finished it. No distortion of lower symmetry was looked for, except any that an order of spins or orbitals brings, so the crystal may be unstable against one.", "The hull is built from a list of measured and predicted phases of these elements, in the same method. Most of those were relaxed by a learned potential and then loosely by DFT, which in a few left the potential's cell as it was.", "In our tests the cohesive energies of 22 transition metals missed by 0.4 eV per atom on average, and a compound carries its elements' errors in proportion.", "The formation energy leaves out zero-point energy, which matters with so much hydrogen.", "A label such as K1 counts that element's sites, in the structure's order.", "The formation energy is relative to bcc K, antiferromagnetic δ-Mn (lower in r²SCAN than its usual form) and H₂ molecules.", "Our list of phases has no other structure of this formula, so none was compared.", "Its gap is called direct or indirect in the zone of the magnetic cell, which is twice as large as the crystal's primitive cell and folds its bands.", "r²SCAN can choose the wrong magnetic order, or give one to a crystal that really has none."], "caution": "Some of these results are doubtful; see the notes after them.", "structure": {"cell": {"a": 7.661, "b": 10.056, "c": 7.449}, "sites": [["K", "2a", 0, 0, 0], ["K", "8m", 0.25, 0.25, 0.2648], ["Mn", "2d", 0, 0, 0.5], ["H", "4i", 0, 0.2635, 0], ["H", "4j", 0, 0.1671, 0.5], ["H", "8o", 0.1523, 0, 0.3387]], "relaxed_in": "r²SCAN", "before_relaxation": {"source": "a calculated one, made by putting other elements into a structure from the Materials Project or the Crystallography Open Database and relaxing it with the learned potential PET-OMat", "space_group": "Cmmm", "cell": {"a": 7.816, "b": 10.049, "c": 7.505}, "sites": [["K", "2a", 0, 0, 0], ["K", "8m", 0.25, 0.25, 0.2634], ["Mn", "2d", 0, 0, 0.5], ["H", "4i", 0, 0.2643, 0], ["H", "4j", 0, 0.1679, 0.5], ["H", "8o", 0.1506, 0, 0.3407]]}}, "values": {"formation_energy_eV_per_atom": -0.194, "energy_above_hull_meV_per_atom": 57, "cohesive_energy_eV_per_atom": 2.06, "band_gap_eV": 0.9, "gap_is_direct": false, "least_direct_gap_eV": 0.91, "density_g_per_cm3": 1.5, "volume_Å3_per_atom": 20.5, "magnetic_order": "antiferromagnetic", "kind_of_order_is_decided_in_this_method": false, "net_moment_μB_per_formula_unit": 0.0, "dimensions_of_bonding": 3, "is_polar": false, "nearest_neighbours_Å": {"Mn–H": 1.67, "K–H": 2.65}, "neighbours": {"K1": "6 H (2 at 2.65 and 4 at 2.78 Å)", "K2": "6 H (2 at 2.68, 2 at 2.73 and 2 at 2.75 Å)", "Mn": "6 H (4 at 1.67 and 2 at 1.68 Å) [MnH₆ octahedron]", "H1": "5 K (1 at 2.65 and 4 at 2.75 Å)", "H2": "1 Mn at 1.68 Å and 4 K at 2.73 Å", "H3": "1 Mn at 1.67 Å and 3 K (2 at 2.68 and 1 at 2.78 Å)"}, "shortest_distances_of_other_pairs_Å": {"K–K": 3.5, "K–Mn": 3.61}, "lowest_mixture_of_other_formulas": [{"formula": "KH", "space_group": "Fm-3m", "share_of_atoms": 0.357, "formation_energy_eV_per_atom": -0.292, "structure_is_from": "the Materials Project"}, {"formula": "K2MnH6", "space_group": "Fm-3m", "share_of_atoms": 0.321, "formation_energy_eV_per_atom": -0.215, "structure_is_from": "Alexandria"}, {"formula": "K3MnH5", "space_group": "I4/mcm", "share_of_atoms": 0.321, "formation_energy_eV_per_atom": -0.242, "structure_is_from": "the Materials Project"}], "energy_above_that_mixture_meV_per_atom": 57}, "notes_on_the_results": {"notes": ["The lowest orders that were compared lie within 1 meV per magnetic atom of each other, so in this method the crystal would order only below about 10 K, if at all, unless other pairs of spins couple more strongly.", "The magnetic order is undecided, since the lowest states are too close to rank with confidence.", "The gap depends on the order: in r²SCAN and on the same k-points, another state, with a net moment of 2.0 μB per formula unit, has a gap that is 0.20 eV narrower.", "Without a U, the gap in r²SCAN of a compound with moments on an open d shell can be several times too narrow."]}, "run_times": {"relaxation_and_ground_state": ["The learned potential PET-OMat, first guess at the structure, which DFT may not use (14 atoms): 6 s on 4 vCPUs (AMD EPYC).", "r²SCAN single point, 5 runs (14 atoms): from 5 s (48 k-points, light settings) to 13 s (36 k-points, spin-polarised) on 4 vCPUs (Intel Xeon), summing to 51 s.", "r²SCAN single point, 9 runs (spin-polarised): from 4 s (28 atoms, 24 k-points, light settings) to 11 s (28 atoms, 72 k-points) on 16 vCPUs (Intel Xeon), summing to 76 s.", "r²SCAN relaxation (14 atoms, 60 k-points, spin-polarised, 4 steps): 9 s on 16 vCPUs (Intel Xeon).", "r²SCAN single point with band energies, 2 runs (28 atoms, 72 k-points, spin-polarised): 14 s (bands at 14 k-points) and 17 s (bands at 65 k-points) on 16 vCPUs.", "Together these used 35 vCPU-minutes."]}}